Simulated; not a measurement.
{"formula": "Ca5In4Ga", "space_group": "P4/mmm", "property": "relaxed structure and formation energy", "method": {"name": "r²SCAN", "program": "dft", "known_error": "On alloys and other crystals with few anions or none in our tests, it missed measured formation enthalpies by 0.05 eV per atom and volumes by 1.5% on average. Its competing phases and elements may have used any of our builds. Put on one zero, their energies agreed within 0.13 meV per atom in nine of ten, but about one magnetic run in fifty ended in another state."}, "notes": ["A learned potential took the relaxation's first steps, and DFT finished it. No distortion of lower symmetry was looked for, except any that an order of spins or orbitals brings, so the crystal may be unstable against one.", "The hull is built from a list of measured and predicted phases of these elements, in the same method. Most of those were relaxed by a learned potential and then loosely by DFT, which in a few left the potential's cell as it was.", "The states at the Fermi level are averaged over about 0.1 eV.", "A label such as Ca1 counts that element's sites, in the structure's order.", "The formation energy is relative to fcc Ca, tetragonal In and α-Ga.", "Our list of phases has no other structure of this formula, so none was compared."], "structure": {"cell": {"a": 3.769, "c": 19.363}, "sites": [["Ca", "1a", 0, 0, 0], ["Ca", "2g", 0, 0, 0.2042], ["Ca", "2g", 0, 0, 0.4086], ["In", "2h", 0.5, 0.5, 0.1016], ["In", "2h", 0.5, 0.5, 0.3063], ["Ga", "1d", 0.5, 0.5, 0.5]], "relaxed_in": "r²SCAN", "before_relaxation": {"source": "a calculated one from the Alexandria database", "space_group": "P4/mmm", "cell": {"a": 3.842, "c": 18.935}, "sites": [["Ca", "1a", 0, 0, 0], ["Ca", "2g", 0, 0, 0.2041], ["Ca", "2g", 0, 0, 0.4081], ["In", "2h", 0.5, 0.5, 0.1018], ["In", "2h", 0.5, 0.5, 0.3061], ["Ga", "1d", 0.5, 0.5, 0.5]]}}, "values": {"formation_energy_eV_per_atom": -0.557, "energy_above_hull_meV_per_atom": 19, "cohesive_energy_eV_per_atom": 2.84, "band_gap_eV": 0.0, "states_at_fermi_level_per_eV_per_atom": 0.43, "unenhanced_sommerfeld_coefficient_mJ_per_K2_per_mol_of_atoms": 1.02, "density_g_per_cm3": 4.4, "volume_Å3_per_atom": 27.5, "magnetic_order": "none", "dimensions_of_bonding": 3, "is_polar": false, "nearest_neighbours_Å": {"Ca–Ga": 3.2, "Ca–In": 3.31}, "neighbours": {"Ca1": "8 In at 3.31 Å and 4 Ca at 3.77 Å", "Ca2": "8 In at 3.32 Å and 4 Ca at 3.77 Å", "Ca3": "4 Ga at 3.20 Å, 4 In at 3.32 Å and 5 Ca (1 at 3.54 and 4 at 3.77 Å)", "In1": "8 Ca (4 at 3.31 and 4 at 3.32 Å)", "In2": "8 Ca at 3.32 Å", "Ga": "8 Ca at 3.20 Å [cube]"}, "shortest_distances_of_other_pairs_Å": {"In–Ga": 3.75, "In–In": 3.77, "Ga–Ga": 3.77}, "lowest_mixture_of_other_formulas": [{"formula": "CaIn", "space_group": "I4/mmm", "share_of_atoms": 0.8, "formation_energy_eV_per_atom": -0.586, "structure_is_from": "the Materials Project"}, {"formula": "CaGa", "space_group": "Cmcm", "share_of_atoms": 0.2, "formation_energy_eV_per_atom": -0.534, "structure_is_from": "the Materials Project"}], "energy_above_that_mixture_meV_per_atom": 19}, "notes_on_the_results": {"notes": ["No moments survive from a start with parallel spins."]}, "run_times": {"relaxation_and_ground_state": ["The learned potential PET-MAD, first guess at the structure, which DFT may not use (10 atoms): 13 s on 4 vCPUs (AMD EPYC).", "r²SCAN single point, 4 runs (10 atoms): from 12 s (128 k-points, light settings) to 23 s (507 k-points) on 4 vCPUs (AMD EPYC), summing to 66 s.", "r²SCAN relaxation (10 atoms, 144 k-points, 4 steps): 10 s on 16 vCPUs (AMD EPYC).", "r²SCAN single point with band energies (10 atoms, 162 k-points, bands at 100 k-points): 11 s on 16 vCPUs (AMD EPYC).", "Together these used 11 vCPU-minutes."]}}